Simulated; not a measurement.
{"formula": "SrCo6O11", "space_group": "P6_3/mmc", "property": "effective masses", "method": {"name": "r²SCAN+U without spin–orbit coupling or phonons, as the bare bands' conductivity masses, averaged over each edge's carriers at 300 K", "program": "The DFT code and BoltzTraP2 26.3.1"}, "notes": ["A carrier's mass is the harmonic mean over directions.", "The distance to the next band is the least at one k-point, among the states within 0.1 eV of the edge.", "The masses are averaged over magnetic domains.", "The moments are held in their order, which a real crystal may have lost at 300 K. Another order, even of nearly the same energy, can halve or double a heavy mass.", "Values are capped at 50 mₑ. A heavier mass is only rough, and the interpolation's noise can make it far too light.", "These masses can depend strongly on the U, and with the same U two codes differed by a quarter in one of our tests. Real carriers in such a crystal may hop as small polarons, which are left out.", "The remaining notes are on the crystal's structure and ground state.", "In our tests on oxides, the gap in r²SCAN with a U missed measured ones by 0.5 eV on average, and was about as often too wide as too narrow.", "r²SCAN+U can choose the wrong magnetic order, or give one to a crystal that really has none."], "caution": "Some of these results are doubtful; see the notes after them.", "structure": {"cell": {"a": 5.594, "c": 12.728}, "sites": [["Sr", "2c", "1/3", "2/3", 0.25], ["Co", "2d", "1/3", "2/3", 0.75], ["Co", "4e", 0, 0, 0.1498], ["Co", "6g", 0.5, 0, 0], ["O", "4f", "1/3", "2/3", 0.5781], ["O", "6h", 0.8574, 0.7148, 0.25], ["O", "12k", 0.176, 0.352, 0.0781]], "relaxed_in": "r²SCAN+U (U = 2.3 eV on Co)", "starting_structure": "a calculated one from the Materials Project"}, "values": {"electron_mass_mₑ": 41, "electron_masses_by_direction_mₑ": {"in the ab plane": "over 50", "along c": 24}, "electron_density_of_states_mass_mₑ": 15, "effective_density_of_conduction_states_at_300_K_per_cm3": 1.5e+21, "distance_to_the_next_conduction_band_of_its_spin_eV": 0.0, "hole_mass_mₑ": 18, "hole_masses_by_direction_mₑ": {"in the ab plane": 21, "along c": 14}, "hole_density_of_states_mass_mₑ": 11, "effective_density_of_valence_states_at_300_K_per_cm3": 9.2e+20, "distance_to_the_next_valence_band_of_its_spin_eV": 0.0}, "ground_state": {"method": "r²SCAN+U", "program": "dft", "energy_above_hull_meV_per_atom": 40, "magnetic_order": "antiferromagnetic", "kind_of_order_is_decided_in_this_method": false}, "notes_on_the_results": {"notes": ["Electrons: 64 mₑ in the ab plane and 24.4 along c, with a harmonic mean of 41.5. Their density-of-states mass, with all bands and valleys, is 15.1 mₑ. At the edge's own wavevector, the next band of its spin lies 0.05 eV higher. Among the states within 0.1 eV of the edge, that vertical distance falls to zero.", "The magnetic cell is twice as large as the crystal's primitive cell. That folds the bands, so the next band can be the same one, brought from another wavevector.", "The remaining notes are on the crystal's structure and ground state.", "Another structure of this formula, one from the Materials Project in space group P6_3/mmc, which starts out like the crystal and relaxes to a lower minimum, lies 15 meV per atom below the crystal."], "on_the_method": {"known_error": "We have no test on magnets or on bands as narrow as its electrons' and holes', whose masses depend strongly on the functional and the U, and whose real carriers often hop as small polarons."}}, "run_times": {"this_property": ["r²SCAN+U single point with band energies, 10 runs (72 atoms, 60 k-points, spin-polarised): from 97 s (bands at 9 k-points) to 8.3 min (bands at 108 k-points) on 16 vCPUs (AMD EPYC), summing to 57 min.", "BoltzTraP2, band interpolation and Boltzmann transport (72 atoms, 42 bands, 73 irreducible k-points): 9 s on 4 vCPUs (AMD EPYC).", "Together these used 15 vCPU-hours."]}}